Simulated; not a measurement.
{"formula": "LaRhGa3", "space_group": "Cmcm", "property": "relaxed structure and formation energy", "method": {"name": "r²SCAN", "program": "dft", "known_error": "On alloys and other crystals with few anions or none in our tests, it missed measured formation enthalpies by 0.05 eV per atom and volumes by 1.5% on average. Its competing phases and elements may have used one too. Put on one zero, their energies agreed within 0.13 meV per atom in nine of ten, but about one magnetic run in fifty ended in another state."}, "notes": ["A learned potential took the relaxation's first steps, and DFT finished it. No distortion of lower symmetry was looked for, except any that an order of spins or orbitals brings, so the crystal may be unstable against one.", "The hull is built from a list of measured and predicted phases of these elements, in the same method. Most of those were relaxed by a learned potential and then loosely by DFT, which in a few left the potential's cell as it was.", "In our tests the cohesive energies of 22 transition metals missed by 0.4 eV per atom on average, and a compound carries its elements' errors in proportion.", "The states at the Fermi level are averaged over about 0.1 eV.", "A label such as Ga1 counts that element's sites, in the structure's order.", "The formation energy is relative to double hcp La, fcc Rh and α-Ga.", "Our list of phases has no other structure of this formula, so none was compared."], "structure": {"cell": {"a": 6.421, "b": 10.323, "c": 5.868}, "sites": [["La", "4c", 0, 0.2325, 0.25], ["Rh", "4c", 0, 0.9019, 0.25], ["Ga", "4c", 0, 0.6641, 0.25], ["Ga", "8e", 0.2772, 0, 0]], "relaxed_in": "r²SCAN", "before_relaxation": {"source": "a calculated one, made by putting other elements into a structure from the Materials Project or the Crystallography Open Database and relaxing it with the learned potential PET-OMat", "space_group": "Cmcm", "cell": {"a": 6.466, "b": 10.345, "c": 5.931}, "sites": [["La", "4c", 0, 0.2348, 0.25], ["Rh", "4c", 0, 0.9027, 0.25], ["Ga", "4c", 0, 0.6658, 0.25], ["Ga", "8e", 0.2772, 0, 0]]}}, "values": {"formation_energy_eV_per_atom": -0.82, "energy_above_hull_meV_per_atom": 0, "cohesive_energy_eV_per_atom": 4.4, "band_gap_eV": 0.0, "states_at_fermi_level_per_eV_per_atom": 0.32, "unenhanced_sommerfeld_coefficient_mJ_per_K2_per_mol_of_atoms": 0.76, "density_g_per_cm3": 7.7, "volume_Å3_per_atom": 19.45, "magnetic_order": "none", "dimensions_of_bonding": 3, "is_polar": false, "nearest_neighbours_Å": {"Rh–Ga": 2.46, "La–Ga": 3.12}, "neighbours": {"La": "12 Ga at 3.12 to 3.44 Å and 5 Rh (2 at 3.25, 1 at 3.41 and 2 at 3.66 Å)", "Rh": "5 Ga (1 at 2.46 and 4 at 2.52 Å), 5 La (2 at 3.25, 1 at 3.41 and 2 at 3.66 Å) and 2 Rh at 3.56 Å", "Ga1": "1 Rh at 2.46 Å, 4 Ga at 2.66 Å and 4 La (2 at 3.12 and 2 at 3.29 Å)", "Ga2": "2 Rh at 2.52 Å, 5 Ga (2 at 2.66, 1 at 2.86 and 2 at 2.93 Å) and 4 La (2 at 3.33 and 2 at 3.44 Å)"}, "lowest_mixture_of_other_formulas": [{"formula": "La2Rh3Ga9", "space_group": "Cmcm", "share_of_atoms": 0.467, "formation_energy_eV_per_atom": -0.75, "structure_is_by_analogy": true}, {"formula": "La2Rh3Ga5", "space_group": "Ibam", "share_of_atoms": 0.333, "formation_energy_eV_per_atom": -0.862, "structure_is_from": "Alexandria"}, {"formula": "LaGa2", "space_group": "P6/mmm", "share_of_atoms": 0.2, "formation_energy_eV_per_atom": -0.819, "structure_is_from": "the Materials Project"}], "energy_above_that_mixture_meV_per_atom": -19}, "notes_on_the_results": {"notes": ["The relaxed crystal is itself among the listed phases, one from OQMD.", "No lower state came from starting with parallel or opposed spins."]}, "run_times": {"relaxation_and_ground_state": ["The learned potential PET-MAD, first guess at the structure, which DFT may not use (10 atoms): 9 s on 4 vCPUs (Intel Xeon).", "r²SCAN single point, 9 runs (10 atoms): from 12 s (180 k-points, light settings) to 33 s (180 k-points, spin-polarised, light settings) on 4 vCPUs (AMD EPYC), summing to 3.3 min.", "r²SCAN single point, 4 runs (20 atoms, spin-polarised, light settings): from 10 s (90 k-points) to 19 s (108 k-points) on 16 vCPUs (AMD EPYC), summing to 54 s.", "r²SCAN relaxation (10 atoms, 192 k-points, 5 steps): 12 s on 16 vCPUs (AMD EPYC).", "r²SCAN single point with band energies (10 atoms, 240 k-points, bands at 211 k-points): 15 s on 16 vCPUs (AMD EPYC).", "Together these used 36 vCPU-minutes."]}}